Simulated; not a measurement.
{"formula": "BaNiBi2", "space_group": "Cmcm", "property": "relaxed structure and formation energy", "method": {"name": "r²SCAN+rVV10", "program": "our DFT code"}, "notes": ["A learned potential took the relaxation's first steps, and DFT finished it. No distortion of lower symmetry was looked for, except any that an order of spins or orbitals brings, so the crystal may be unstable against one.", "The values with spin–orbit coupling rest on a further run, with no atom moved. All the others leave it out. In our tests on six compounds, our DFT code and VASP differed by 0.01 eV per atom on average in the coupling's effect on the formation energy.", "The hull is built from a list of measured and predicted phases of these elements, in the same method. Most of those were relaxed by a learned potential and then loosely by DFT, which in a few left the potential's cell as it was.", "In our tests the cohesive energies of 22 transition metals missed by 0.4 eV per atom on average, and a compound carries its elements' errors in proportion.", "Without spin–orbit coupling, which lowers free atoms of Tl, Pb, Bi and Po, the cohesive energy is too high.", "The states at the Fermi level are averaged over about 0.1 eV.", "A label such as Bi1 counts that element's sites, in the structure's order.", "The formation energy is relative to bcc Ba, ferromagnetic fcc Ni and rhombohedral Bi.", "Our list of phases has no other structure of this formula, so none was compared."], "values": {"formation_energy_eV_per_atom": -0.562, "energy_above_hull_meV_per_atom": 50, "cohesive_energy_eV_per_atom": 3.62, "band_gap_eV": 0.0, "states_at_fermi_level_per_eV_per_atom": 0.38, "unenhanced_sommerfeld_coefficient_mJ_per_K2_per_mol_of_atoms": 0.89, "density_g_per_cm3": 8.98, "volume_Å3_per_atom": 28.38, "magnetic_order": "none", "formation_energy_with_spin_orbit_eV_per_atom": -0.547, "band_gap_with_spin_orbit_eV": 0.0, "states_at_fermi_level_with_spin_orbit_per_eV_per_atom": 0.38, "dimensions_of_bonding": 3, "is_polar": false, "nearest_neighbours_Å": {"Ni–Bi": 2.59, "Ba–Bi": 3.62}, "neighbours": {"Ba": "10 Bi (2 at 3.62, 6 at 3.65 and 2 at 3.82 Å) and 5 Ni (1 at 3.71 and 4 at 3.86 Å)", "Ni": "5 Bi (1 at 2.59, 2 at 2.69 and 2 at 2.70 Å) and 5 Ba (1 at 3.71 and 4 at 3.86 Å)", "Bi1": "1 Ni at 2.59 Å, 2 Bi at 3.14 Å and 6 Ba (4 at 3.65 and 2 at 3.82 Å)", "Bi2": "4 Ni (2 at 2.69 and 2 at 2.70 Å), 4 Bi at 3.51 Å and 4 Ba (2 at 3.62 and 2 at 3.65 Å)"}, "lowest_mixture_of_other_formulas": [{"formula": "BaBi2", "space_group": "P2_1/m", "share_of_atoms": 0.75, "formation_energy_eV_per_atom": -0.817, "structure_is_by_analogy": true}, {"formula": "Ni", "share_of_atoms": 0.25}], "energy_above_that_mixture_meV_per_atom": 50}, "structure": {"cell": {"a": 4.958, "b": 18.396, "c": 4.978}, "sites": [["Ba", "4c", 0, 0.1057, 0.25], ["Ni", "4c", 0, 0.3072, 0.25], ["Bi", "4c", 0, 0.4481, 0.25], ["Bi", "4c", 0, 0.7488, 0.25]], "relaxed_in": "r²SCAN+rVV10", "before_relaxation": {"source": "a calculated one from the Open Quantum Materials Database", "space_group": "Cmcm", "cell": {"a": 5.01, "b": 18.697, "c": 5.022}, "sites": [["Ba", "4c", 0, 0.1053, 0.25], ["Ni", "4c", 0, 0.3073, 0.25], ["Bi", "4c", 0, 0.4474, 0.25], ["Bi", "4c", 0, 0.7494, 0.25]]}}, "notes_on_the_results": {"notes": ["The relaxed crystal is itself among the listed phases, one from OQMD.", "No lower state came from starting with parallel or opposed spins."], "on_the_method": {"known_error": "On compounds with a large volume per atom in our tests, it missed measured formation enthalpies by 0.06 eV per atom and volumes by 1.7% on average. Its competing phases and elements may have used any of our builds. Put on one zero, their energies agreed within 0.13 meV per atom in nine of ten, but about one magnetic run in fifty ended in another state."}}, "run_times": {"relaxation_and_ground_state": ["The learned potential PET-OMat, first guess at the structure, which DFT may not use (8 atoms): 13 s on 4 vCPUs (AMD EPYC).", "Our DFT code, r²SCAN+rVV10 single point, 5 runs (8 atoms): from 15 s (200 k-points, light settings) to 19 s (48 k-points, spin-polarised) on 4 vCPUs (Intel Xeon), summing to 82 s.", "Our DFT code, r²SCAN+rVV10 single point, 9 runs: from 7 s (8 atoms, 189 k-points, spin-polarised, light settings) to 31 s (16 atoms, 96 k-points, spin-polarised, light settings) on 16 vCPUs (Intel Xeon), summing to 2.3 min.", "Our DFT code, r²SCAN+rVV10 relaxation (8 atoms, 160 k-points, 5 steps): 15 s on 16 vCPUs (Intel Xeon).", "Our DFT code, r²SCAN+rVV10 single point with band energies (8 atoms, 216 k-points, bands at 202 k-points): 16 s on 16 vCPUs (Intel Xeon).", "Our DFT code, r²SCAN+rVV10 single point with density of states (8 atoms, 100 k-points, 800-point k-mesh for the density of states): 23 s on 16 vCPUs (Intel Xeon).", "Our DFT code, r²SCAN+rVV10+SOC single point with density of states (8 atoms, 100 k-points, 800-point k-mesh for the density of states): 55 s on 16 vCPUs (Intel Xeon).", "Together these used 72 vCPU-minutes."]}}